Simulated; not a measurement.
{"material": "amorphous Nb₀.₉Zr₀.₁O₂.₄₅ on GaN", "family": "amorphous insulators on GaN and silicon carbide", "design": {"channel": "GaN", "host": "Nb", "guest": "Zr", "share": 0.1, "nitrogen": 0}, "what": "one periodic stack of amorphous Nb₀.₉Zr₀.₁O₂.₄₅ and GaN(0001), with two interfaces", "formula": "Ga120Nb28Zr3H18N120O85", "method": "Quenched from the melt with the learned potential PET-MAD, and partly relaxed in r²SCAN with the channel's inner planes held. The barriers use this stack's line-up, HSE06 edges for the channel, and dielectric-dependent PBE0 edges for the vibrating glass. The channel is two mirrored halves, whose backs are capped with hydrogen and face each other across a gap.", "check_against_measurements": {"summary": "Barriers for holes were compared with 18 photoemission values from three groups, mostly of simple oxides on GaN. A change of insulator within one group's values was 0.63 eV off, against 1.03 eV for predicting no change, but among the metal oxides alone it was hardly better than predicting no change. Barriers for electrons failed the same check (1.6 eV off, no better than no change), and oxynitrides, the interface's own dipole and the other properties are unchecked.", "properties": {"barrier for holes": {"bar": "missed, with an error in a change of 0.63 eV, where 0.5 was allowed and predicting no change gives 1.03", "least_change_taken_as_resolved": "0.65 eV"}}, "failed": {"barrier for electrons": "an error in a change of 1.63 eV, against a bar of 0.50 and 1.60 for predicting no change"}}, "known_limit": "Against 12 measured cases on GaN and SiC, ten of this method's conduction edges were within about 0.8 eV, as often high as low. MgO's was about 3 eV too low, and that of an oxide of Al and Ti 1.5 eV too high. So a change in the barrier for electrons between insulators was no better than predicting none.", "caveats": ["By our own rule, a cell is partly crystallised if its cations' strongest Bragg peak is over half a perfect crystal's. Glassy ones have 0.15 to 0.4 of it, and some lie between.", "The hybrid's gaps of these glasses can miss those of real films by about 2 eV either way. Silica's is 9.9 eV against a measured 8.9 (Afanas'ev and Stesmans, 2000), and MgO's barriers on GaN are 2.3 eV for holes and 0.1 for electrons, against a measured 1.2 and 2.8 (Supardan and colleagues, 2019)."], "quench_ps": 13.8, "partly_crystallised": false, "strongest_bragg_peak_of_the_cations": 0.328, "barriers_ev": {"electrons": 0.471, "holes": 1.757}, "r2scan_gap_at_one_k_point_ev": 1.624, "largest_force_left_ev_angstrom": 0.053, "structure_from_learned_potential": {"lattice_angstrom": [[9.567, 5.524, 0.0], [-9.567, 5.524, 0.0], [0.0, 0.0, 51.584]], "sites_fractional": [["Ga", 0.0012, 0.4977, 0.5444], ["Ga", 0.1723, 0.8379, 0.5438], ["Ga", 0.0025, 0.9998, 0.5443], ["Ga", 0.1684, 0.3329, 0.5434], ["Ga", 0.3357, 0.6661, 0.5435], ["Ga", 0.3388, 0.1685, 0.544], ["Ga", 0.5002, 0.4988, 0.5425], ["Ga", 0.6714, 0.8286, 0.5456], ["Ga", 0.5023, 0.0006, 0.5443], ["Ga", 0.6705, 0.3376, 0.5446], ["Ga", 0.842, 0.6691, 0.544], ["Ga", 0.8341, 0.1632, 0.5441], ["N", 0.1685, 0.6675, 0.5323], ["N", 0.3381, 0.0024, 0.5308], ["N", 0.17, 0.1663, 0.5321], ["N", 0.334, 0.4996, 0.5303], ["N", 0.5058, 0.8337, 0.5327], ["N", 0.5033, 0.3338, 0.5309], ["N", 0.6709, 0.6642, 0.5319], ["N", 0.8339, 0.9961, 0.5315], ["N", 0.6693, 0.1689, 0.5325], ["N", 0.8367, 0.5004, 0.531], ["N", 0.0053, 0.8364, 0.531], ["N", 0.0004, 0.3303, 0.5317], ["Ga", 0.1665, 0.6668, 0.4941], ["Ga", 0.3339, 0.0004, 0.4936], ["Ga", 0.1671, 0.1663, 0.494], ["Ga", 0.3333, 0.4998, 0.4932], ["Ga", 0.5014, 0.8336, 0.4943], ["Ga", 0.5006, 0.3331, 0.4936], ["Ga", 0.6677, 0.6667, 0.4939], ["Ga", 0.8333, 0.999, 0.4939], ["Ga", 0.667, 0.1673, 0.4942], ["Ga", 0.8335, 0.5, 0.4938], ["Ga", 0.0007, 0.8339, 0.4936], ["Ga", 0.9998, 0.3329, 0.4938], ["N", 0.0, 0.5, 0.4812], ["N", 0.1667, 0.8333, 0.4812], ["N", 0.0, 0.0, 0.4812], ["N", 0.1667, 0.3333, 0.4812], ["N", 0.3333, 0.6667, 0.4812], ["N", 0.3333, 0.1667, 0.4812], ["N", 0.5, 0.5, 0.4812], ["N", 0.6667, 0.8333, 0.4812], ["N", 0.5, 0.0, 0.4812], ["N", 0.6667, 0.3333, 0.4812], ["N", 0.8333, 0.6667, 0.4812], ["N", 0.8333, 0.1667, 0.4812], ["Ga", 0.0, 0.5, 0.4432], ["Ga", 0.1667, 0.8333, 0.4432], ["Ga", 0.0, 0.0, 0.4432], ["Ga", 0.1667, 0.3333, 0.4432], ["Ga", 0.3333, 0.6667, 0.4432], ["Ga", 0.3333, 0.1667, 0.4432], ["Ga", 0.5, 0.5, 0.4432], ["Ga", 0.6667, 0.8333, 0.4432], ["Ga", 0.5, 0.0, 0.4432], ["Ga", 0.6667, 0.3333, 0.4432], ["Ga", 0.8333, 0.6667, 0.4432], ["Ga", 0.8333, 0.1667, 0.4432], ["N", 0.1667, 0.6667, 0.4308], ["N", 0.3333, 1.0, 0.4308], ["N", 0.1667, 0.1667, 0.4308], ["N", 0.3333, 0.5, 0.4308], ["N", 0.5, 0.8333, 0.4308], ["N", 0.5, 0.3333, 0.4308], ["N", 0.6667, 0.6667, 0.4308], ["N", 0.8333, 1.0, 0.4308], ["N", 0.6667, 0.1667, 0.4308], ["N", 0.8333, 0.5, 0.4308], ["N", 0.0, 0.8333, 0.4308], ["N", 1.0, 0.3333, 0.4308], ["Ga", 0.1667, 0.6667, 0.3929], ["Ga", 0.3333, 1.0, 0.3929], ["Ga", 0.1667, 0.1667, 0.3929], ["Ga", 0.3333, 0.5, 0.3929], ["Ga", 0.5, 0.8333, 0.3929], ["Ga", 0.5, 0.3333, 0.3929], ["Ga", 0.6667, 0.6667, 0.3929], ["Ga", 0.8333, 1.0, 0.3929], ["Ga", 0.6667, 0.1667, 0.3929], ["Ga", 0.8333, 0.5, 0.3929], ["Ga", 0.0, 0.8333, 0.3929], ["Ga", 1.0, 0.3333, 0.3929], ["N", 0.0, 0.5, 0.3805], ["N", 0.1667, 0.8333, 0.3805], ["N", 0.0, 0.0, 0.3805], ["N", 0.1667, 0.3333, 0.3805], ["N", 0.3333, 0.6667, 0.3805], ["N", 0.3333, 0.1667, 0.3805], ["N", 0.5, 0.5, 0.3805], ["N", 0.6667, 0.8333, 0.3805], ["N", 0.5, 0.0, 0.3805], ["N", 0.6667, 0.3333, 0.3805], ["N", 0.8333, 0.6667, 0.3805], ["N", 0.8333, 0.1667, 0.3805], ["Ga", 0.0, 0.5, 0.3425], ["Ga", 0.1667, 0.8333, 0.3425], ["Ga", 0.0, 0.0, 0.3425], ["Ga", 0.1667, 0.3333, 0.3425], ["Ga", 0.3333, 0.6667, 0.3425], ["Ga", 0.3333, 0.1667, 0.3425], ["Ga", 0.5, 0.5, 0.3425], ["Ga", 0.6667, 0.8333, 0.3425], ["Ga", 0.5, 0.0, 0.3425], ["Ga", 0.6667, 0.3333, 0.3425], ["Ga", 0.8333, 0.6667, 0.3425], ["Ga", 0.8333, 0.1667, 0.3425], ["N", 0.1667, 0.6667, 0.3301], ["N", 0.3333, 1.0, 0.3301], ["N", 0.1667, 0.1667, 0.3301], ["N", 0.3333, 0.5, 0.3301], ["N", 0.5, 0.8333, 0.3301], ["N", 0.5, 0.3333, 0.3301], ["N", 0.6667, 0.6667, 0.3301], ["N", 0.8333, 1.0, 0.3301], ["N", 0.6667, 0.1667, 0.3301], ["N", 0.8333, 0.5, 0.3301], ["N", 0.0, 0.8333, 0.3301], ["N", 1.0, 0.3333, 0.3301], ["H", 0.3333, 1.0, 0.3103], ["H", 0.1667, 0.1667, 0.3103], ["H", 0.3333, 0.5, 0.3103], ["H", 0.5, 0.8333, 0.3103], ["H", 0.6667, 0.6667, 0.3103], ["H", 0.6667, 0.1667, 0.3103], ["H", 0.8333, 0.5, 0.3103], ["H", 0.0, 0.8333, 0.3103], ["H", 1.0, 0.3333, 0.3103], ["Ga", 0.9964, 0.4994, 1.0], ["Ga", 0.1697, 0.8362, 0.001], ["Ga", 0.0001, 0.9953, 0.0002], ["Ga", 0.1673, 0.3353, 0.9988], ["Ga", 0.33, 0.6631, 0.9989], ["Ga", 0.3343, 0.1677, 0.0005], ["Ga", 0.4937, 0.4954, 0.9992], ["Ga", 0.6648, 0.8325, 0.0062], ["Ga", 0.4998, 0.0035, 0.001], ["Ga", 0.6669, 0.3368, 0.9989], ["Ga", 0.8353, 0.666, 0.0033], ["Ga", 0.8368, 0.1701, 0.0005], ["N", 0.1654, 0.6659, 0.0118], ["N", 0.3349, 0.0029, 0.014], ["N", 0.1642, 0.1659, 0.0114], ["N", 0.3315, 0.4992, 0.0128], ["N", 0.4975, 0.8331, 0.0121], ["N", 0.5011, 0.3343, 0.0127], ["N", 0.6629, 0.664, 0.0122], ["N", 0.8335, 0.9992, 0.0125], ["N", 0.6697, 0.1702, 0.0117], ["N", 0.8311, 0.4972, 0.0139], ["N", 0.0019, 0.8333, 0.0138], ["N", 0.0023, 0.3361, 0.0125], ["Ga", 0.1662, 0.6662, 0.0499], ["Ga", 0.3333, 0.0007, 0.0509], ["Ga", 0.167, 0.1674, 0.0498], ["Ga", 0.3328, 0.4995, 0.0501], ["Ga", 0.4975, 0.833, 0.0508], ["Ga", 0.5006, 0.3334, 0.0502], ["Ga", 0.6654, 0.6642, 0.051], ["Ga", 0.8352, 0.0015, 0.0509], ["Ga", 0.6674, 0.1681, 0.0499], ["Ga", 0.833, 0.4983, 0.0509], ["Ga", 0.0013, 0.8339, 0.051], ["Ga", 0.0014, 0.3346, 0.0501], ["N", 0.0, 0.5, 0.0628], ["N", 0.1667, 0.8333, 0.0628], ["N", 0.0, 0.0, 0.0628], ["N", 0.1667, 0.3333, 0.0628], ["N", 0.3333, 0.6667, 0.0628], ["N", 0.3333, 0.1667, 0.0628], ["N", 0.5, 0.5, 0.0628], ["N", 0.6667, 0.8333, 0.0628], ["N", 0.5, 0.0, 0.0628], ["N", 0.6667, 0.3333, 0.0628], ["N", 0.8333, 0.6667, 0.0628], ["N", 0.8333, 0.1667, 0.0628], ["Ga", 0.0, 0.5, 0.1007], ["Ga", 0.1667, 0.8333, 0.1007], ["Ga", 0.0, 0.0, 0.1007], ["Ga", 0.1667, 0.3333, 0.1007], ["Ga", 0.3333, 0.6667, 0.1007], ["Ga", 0.3333, 0.1667, 0.1007], ["Ga", 0.5, 0.5, 0.1007], ["Ga", 0.6667, 0.8333, 0.1007], ["Ga", 0.5, 0.0, 0.1007], ["Ga", 0.6667, 0.3333, 0.1007], ["Ga", 0.8333, 0.6667, 0.1007], ["Ga", 0.8333, 0.1667, 0.1007], ["N", 0.1667, 0.6667, 0.1131], ["N", 0.3333, 1.0, 0.1131], ["N", 0.1667, 0.1667, 0.1131], ["N", 0.3333, 0.5, 0.1131], ["N", 0.5, 0.8333, 0.1131], ["N", 0.5, 0.3333, 0.1131], ["N", 0.6667, 0.6667, 0.1131], ["N", 0.8333, 1.0, 0.1131], ["N", 0.6667, 0.1667, 0.1131], ["N", 0.8333, 0.5, 0.1131], ["N", 0.0, 0.8333, 0.1131], ["N", 1.0, 0.3333, 0.1131], ["Ga", 0.1667, 0.6667, 0.151], ["Ga", 0.3333, 1.0, 0.151], ["Ga", 0.1667, 0.1667, 0.151], ["Ga", 0.3333, 0.5, 0.151], ["Ga", 0.5, 0.8333, 0.151], ["Ga", 0.5, 0.3333, 0.151], ["Ga", 0.6667, 0.6667, 0.151], ["Ga", 0.8333, 1.0, 0.151], ["Ga", 0.6667, 0.1667, 0.151], ["Ga", 0.8333, 0.5, 0.151], ["Ga", 0.0, 0.8333, 0.151], ["Ga", 1.0, 0.3333, 0.151], ["N", 0.0, 0.5, 0.1635], ["N", 0.1667, 0.8333, 0.1635], ["N", 0.0, 0.0, 0.1635], ["N", 0.1667, 0.3333, 0.1635], ["N", 0.3333, 0.6667, 0.1635], ["N", 0.3333, 0.1667, 0.1635], ["N", 0.5, 0.5, 0.1635], ["N", 0.6667, 0.8333, 0.1635], ["N", 0.5, 0.0, 0.1635], ["N", 0.6667, 0.3333, 0.1635], ["N", 0.8333, 0.6667, 0.1635], ["N", 0.8333, 0.1667, 0.1635], ["Ga", 0.0, 0.5, 0.2014], ["Ga", 0.1667, 0.8333, 0.2014], ["Ga", 0.0, 0.0, 0.2014], ["Ga", 0.1667, 0.3333, 0.2014], ["Ga", 0.3333, 0.6667, 0.2014], ["Ga", 0.3333, 0.1667, 0.2014], ["Ga", 0.5, 0.5, 0.2014], ["Ga", 0.6667, 0.8333, 0.2014], ["Ga", 0.5, 0.0, 0.2014], ["Ga", 0.6667, 0.3333, 0.2014], ["Ga", 0.8333, 0.6667, 0.2014], ["Ga", 0.8333, 0.1667, 0.2014], ["N", 0.1667, 0.6667, 0.2138], ["N", 0.3333, 1.0, 0.2138], ["N", 0.1667, 0.1667, 0.2138], ["N", 0.3333, 0.5, 0.2138], ["N", 0.5, 0.8333, 0.2138], ["N", 0.5, 0.3333, 0.2138], ["N", 0.6667, 0.6667, 0.2138], ["N", 0.8333, 1.0, 0.2138], ["N", 0.6667, 0.1667, 0.2138], ["N", 0.8333, 0.5, 0.2138], ["N", 0.0, 0.8333, 0.2138], ["N", 1.0, 0.3333, 0.2138], ["H", 0.3333, 1.0, 0.2336], ["H", 0.1667, 0.1667, 0.2336], ["H", 0.3333, 0.5, 0.2336], ["H", 0.5, 0.8333, 0.2336], ["H", 0.6667, 0.6667, 0.2336], ["H", 0.6667, 0.1667, 0.2336], ["H", 0.8333, 0.5, 0.2336], ["H", 0.0, 0.8333, 0.2336], ["H", 1.0, 0.3333, 0.2336], ["O", 0.3652, 0.8941, 0.6294], ["O", 0.7998, 0.704, 0.821], ["Nb", 0.018, 0.3478, 0.6396], ["O", 0.3626, 0.3665, 0.9198], ["Zr", 0.3274, 0.5212, 0.9371], ["O", 0.6997, 0.9217, 0.6227], ["O", 0.8768, 0.3882, 0.821], ["Nb", 0.6817, 0.7429, 0.8404], ["O", 0.0672, 0.3624, 0.6752], ["O", 0.2166, 0.5244, 0.8049], ["O", 0.8828, 0.7227, 0.9229], ["O", 0.3352, 0.6392, 0.5787], ["O", 0.1617, 0.3403, 0.9628], ["O", 0.2254, 0.9559, 0.8242], ["Nb", 0.5761, 0.6998, 0.7441], ["O", 0.5516, 0.0881, 0.8203], ["O", 0.1881, 0.9899, 0.6208], ["O", 0.9921, 0.99, 0.5802], ["O", 0.6688, 0.3705, 0.9629], ["Nb", 0.5879, 0.7276, 0.6801], ["Nb", 0.8572, 0.0191, 0.6033], ["O", 0.832, 0.1502, 0.9142], ["O", 0.4837, 0.5956, 0.8326], ["O", 0.9355, 0.5188, 0.9139], ["Nb", 0.6618, 0.7156, 0.6152], ["O", 0.0132, 0.4272, 0.8657], ["Nb", 0.4786, 0.3312, 0.939], ["O", 0.2029, 0.8735, 0.9666], ["O", 0.8836, 0.3912, 0.6325], ["Nb", 0.3637, 0.0196, 0.6035], ["O", 0.6581, 0.4913, 0.9225], ["O", 0.8157, 0.892, 0.9087], ["O", 0.828, 0.1249, 0.8161], ["O", 0.3609, 0.9832, 0.6832], ["Nb", 0.3668, 0.9404, 0.8316], ["O", 0.1683, 0.9605, 0.9223], ["Nb", 0.774, 0.0226, 0.8867], ["O", 0.5414, 0.8647, 0.6729], ["O", 0.612, 0.9362, 0.7669], ["Nb", 0.0881, 0.5416, 0.8944], ["O", 0.9754, 0.4755, 0.5792], ["O", 0.9701, 0.1703, 0.6273], ["O", 0.4183, 0.5559, 0.6831], ["Nb", 0.3905, 0.6712, 0.8146], ["O", 0.3322, 0.6443, 0.9642], ["Nb", 0.9976, 0.9273, 0.9307], ["O", 0.1644, 0.7251, 0.8837], ["O", 0.4447, 0.7594, 0.7291], ["Zr", 0.8586, 0.5115, 0.6018], ["O", 0.5466, 0.6652, 0.9263], ["O", 0.6832, 0.7686, 0.7116], ["O", 0.3709, 0.3704, 0.621], ["Nb", 0.3746, 0.8193, 0.8879], ["O", 0.6734, 0.3741, 0.5801], ["O", 0.0137, 0.398, 0.7701], ["O", 0.8814, 0.8559, 0.6199], ["O", 0.3725, 0.1862, 0.5797], ["O", 0.4915, 0.0145, 0.9659], ["O", 0.3916, 0.9724, 0.8684], ["Nb", 0.0332, 0.8453, 0.6043], ["O", 0.4603, 0.4649, 0.9645], ["O", 0.4616, 0.1714, 0.9233], ["Nb", 0.8486, 0.7014, 0.7848], ["O", 0.7375, 0.7572, 0.7668], ["O", 0.1078, 0.4181, 0.9213], ["O", 0.9529, 0.4877, 0.9649], ["O", 0.4773, 0.9992, 0.5796], ["O", 0.4907, 0.1924, 0.6214], ["Nb", 0.3494, 0.0012, 0.9448], ["O", 0.2072, 0.6963, 0.7601], ["Nb", 0.6502, 0.0241, 0.8001], ["O", 0.1919, 0.881, 0.5789], ["O", 0.1852, 0.4836, 0.6263], ["O", 0.8743, 0.1698, 0.9661], ["O", 0.8401, 0.6586, 0.9683], ["O", 0.8927, 0.6839, 0.5786], ["O", 0.6546, 0.6446, 0.8737], ["O", 0.4187, 0.6447, 0.7751], ["Nb", 0.502, 0.3479, 0.6032], ["O", 0.6168, 0.8433, 0.817], ["Nb", 0.4123, 0.8609, 0.7566], ["O", 0.6949, 0.8011, 0.581], ["Nb", 0.3657, 0.857, 0.6653], ["O", 0.3546, 0.1731, 0.9649], ["O", 0.5121, 0.525, 0.7398], ["Nb", 0.6929, 0.6773, 0.909], ["O", 0.5793, 0.8908, 0.887], ["O", 0.1803, 0.3456, 0.5792], ["O", 0.4029, 0.8531, 0.7981], ["O", 0.0015, 0.6877, 0.6223], ["Nb", 0.2093, 0.5368, 0.7652], ["Nb", 0.8514, 0.3743, 0.786], ["O", 0.2301, 0.6784, 0.6806], ["O", 0.3461, 0.7495, 0.8439], ["Nb", 0.835, 0.5295, 0.9452], ["Zr", 0.231, 0.5152, 0.6939], ["O", 0.7249, 0.1557, 0.866], ["O", 0.7099, 0.2011, 0.7784], ["O", 0.2108, 0.4685, 0.732], ["O", 0.6684, 0.5371, 0.6154], ["O", 0.4048, 0.0044, 0.7474], ["O", 0.0507, 0.1224, 0.924], ["O", 0.9527, 0.1568, 0.8665], ["O", 0.819, 0.1185, 0.5789], ["O", 0.9793, 0.9524, 0.9653], ["Nb", 0.9972, 0.2399, 0.9384], ["Nb", 0.8827, 0.249, 0.8474], ["O", 0.6944, 0.716, 0.6554], ["O", 0.7893, 0.9054, 0.8575], ["O", 0.8159, 0.5174, 0.7758], ["O", 0.376, 0.8832, 0.9204], ["O", 0.3023, 0.6199, 0.9012], ["Nb", 0.314, 0.4915, 0.5987], ["O", 0.4794, 0.6471, 0.6219], ["O", 0.472, 0.4806, 0.5781], ["O", 0.0197, 0.8198, 0.7801]]}, "structure_after_r2scan": {"lattice_angstrom": [[9.567, 5.524, 0.0], [-9.567, 5.524, 0.0], [0.0, 0.0, 51.584]], "sites_fractional": [["Ga", 1.0, 0.4993, 0.5443], ["Ga", 0.1709, 0.8396, 0.5435], ["Ga", 0.0009, 0.0019, 0.5443], ["Ga", 0.1681, 0.3352, 0.5435], ["Ga", 0.3349, 0.6675, 0.5433], ["Ga", 0.3378, 0.1703, 0.5438], ["Ga", 0.4992, 0.5002, 0.5424], ["Ga", 0.6694, 0.8295, 0.5447], ["Ga", 0.5008, 0.0018, 0.5442], ["Ga", 0.6694, 0.3397, 0.5445], ["Ga", 0.8405, 0.6707, 0.5436], ["Ga", 0.8337, 0.1648, 0.5441], ["N", 0.1678, 0.6694, 0.5323], ["N", 0.3371, 0.0042, 0.5308], ["N", 0.169, 0.1682, 0.5321], ["N", 0.3333, 0.5012, 0.5302], ["N", 0.5044, 0.8355, 0.5325], ["N", 0.5025, 0.3352, 0.5308], ["N", 0.6698, 0.6651, 0.5314], ["N", 0.8327, 0.9977, 0.5315], ["N", 0.6687, 0.1703, 0.5327], ["N", 0.8358, 0.5023, 0.5309], ["N", 0.0043, 0.8387, 0.531], ["N", 0.9998, 0.332, 0.5317], ["Ga", 0.1664, 0.667, 0.4941], ["Ga", 0.3338, 0.0007, 0.4935], ["Ga", 0.167, 0.1667, 0.494], ["Ga", 0.3331, 0.4999, 0.4931], ["Ga", 0.5011, 0.8339, 0.4941], ["Ga", 0.5005, 0.3334, 0.4935], ["Ga", 0.6675, 0.6665, 0.4937], ["Ga", 0.8333, 0.9994, 0.4939], ["Ga", 0.667, 0.1676, 0.4943], ["Ga", 0.8334, 0.5003, 0.4937], ["Ga", 0.0006, 0.8343, 0.4936], ["Ga", 0.9999, 0.3332, 0.4939], ["N", 0.0, 0.5, 0.4812], ["N", 0.1667, 0.8333, 0.4812], ["N", 0.0, 0.0, 0.4812], ["N", 0.1667, 0.3333, 0.4812], ["N", 0.3333, 0.6667, 0.4812], ["N", 0.3333, 0.1667, 0.4812], ["N", 0.5, 0.5, 0.4812], ["N", 0.6667, 0.8333, 0.4812], ["N", 0.5, 0.0, 0.4812], ["N", 0.6667, 0.3333, 0.4812], ["N", 0.8333, 0.6667, 0.4812], ["N", 0.8333, 0.1667, 0.4812], ["Ga", 0.0, 0.5, 0.4432], ["Ga", 0.1667, 0.8333, 0.4432], ["Ga", 0.0, 0.0, 0.4432], ["Ga", 0.1667, 0.3333, 0.4432], ["Ga", 0.3333, 0.6667, 0.4432], ["Ga", 0.3333, 0.1667, 0.4432], ["Ga", 0.5, 0.5, 0.4432], ["Ga", 0.6667, 0.8333, 0.4432], ["Ga", 0.5, 0.0, 0.4432], ["Ga", 0.6667, 0.3333, 0.4432], ["Ga", 0.8333, 0.6667, 0.4432], ["Ga", 0.8333, 0.1667, 0.4432], ["N", 0.1667, 0.6667, 0.4308], ["N", 0.3333, 1.0, 0.4308], ["N", 0.1667, 0.1667, 0.4308], ["N", 0.3333, 0.5, 0.4308], ["N", 0.5, 0.8333, 0.4308], ["N", 0.5, 0.3333, 0.4308], ["N", 0.6667, 0.6667, 0.4308], ["N", 0.8333, 1.0, 0.4308], ["N", 0.6667, 0.1667, 0.4308], ["N", 0.8333, 0.5, 0.4308], ["N", 0.0, 0.8333, 0.4308], ["N", 1.0, 0.3333, 0.4308], ["Ga", 0.1667, 0.6667, 0.3929], ["Ga", 0.3333, 1.0, 0.3929], ["Ga", 0.1667, 0.1667, 0.3929], ["Ga", 0.3333, 0.5, 0.3929], ["Ga", 0.5, 0.8333, 0.3929], ["Ga", 0.5, 0.3333, 0.3929], ["Ga", 0.6667, 0.6667, 0.3929], ["Ga", 0.8333, 1.0, 0.3929], ["Ga", 0.6667, 0.1667, 0.3929], ["Ga", 0.8333, 0.5, 0.3929], ["Ga", 0.0, 0.8333, 0.3929], ["Ga", 1.0, 0.3333, 0.3929], ["N", 0.0, 0.5, 0.3805], ["N", 0.1667, 0.8333, 0.3805], ["N", 0.0, 0.0, 0.3805], ["N", 0.1667, 0.3333, 0.3805], ["N", 0.3333, 0.6667, 0.3805], ["N", 0.3333, 0.1667, 0.3805], ["N", 0.5, 0.5, 0.3805], ["N", 0.6667, 0.8333, 0.3805], ["N", 0.5, 0.0, 0.3805], ["N", 0.6667, 0.3333, 0.3805], ["N", 0.8333, 0.6667, 0.3805], ["N", 0.8333, 0.1667, 0.3805], ["Ga", 0.0, 0.5, 0.3425], ["Ga", 0.1667, 0.8333, 0.3425], ["Ga", 0.0, 0.0, 0.3425], ["Ga", 0.1667, 0.3333, 0.3425], ["Ga", 0.3333, 0.6667, 0.3425], ["Ga", 0.3333, 0.1667, 0.3425], ["Ga", 0.5, 0.5, 0.3425], ["Ga", 0.6667, 0.8333, 0.3425], ["Ga", 0.5, 0.0, 0.3425], ["Ga", 0.6667, 0.3333, 0.3425], ["Ga", 0.8333, 0.6667, 0.3425], ["Ga", 0.8333, 0.1667, 0.3425], ["N", 0.1667, 0.6667, 0.3301], ["N", 0.3333, 1.0, 0.3301], ["N", 0.1667, 0.1667, 0.3301], ["N", 0.3333, 0.5, 0.3301], ["N", 0.5, 0.8333, 0.3301], ["N", 0.5, 0.3333, 0.3301], ["N", 0.6667, 0.6667, 0.3301], ["N", 0.8333, 1.0, 0.3301], ["N", 0.6667, 0.1667, 0.3301], ["N", 0.8333, 0.5, 0.3301], ["N", 0.0, 0.8333, 0.3301], ["N", 1.0, 0.3333, 0.3301], ["H", 0.3333, 1.0, 0.3103], ["H", 0.1667, 0.1667, 0.3103], ["H", 0.3333, 0.5, 0.3103], ["H", 0.5, 0.8333, 0.3103], ["H", 0.6667, 0.6667, 0.3103], ["H", 0.6667, 0.1667, 0.3103], ["H", 0.8333, 0.5, 0.3103], ["H", 0.0, 0.8333, 0.3103], ["H", 1.0, 0.3333, 0.3103], ["Ga", 0.9948, 0.4985, 0.9996], ["Ga", 0.1683, 0.8351, 0.0008], ["Ga", 0.998, 0.9938, 0.9999], ["Ga", 0.165, 0.333, 0.9984], ["Ga", 0.3285, 0.6612, 0.9983], ["Ga", 0.3329, 0.166, 0.0003], ["Ga", 0.4917, 0.4936, 0.9988], ["Ga", 0.6644, 0.8321, 0.006], ["Ga", 0.4985, 0.002, 0.0005], ["Ga", 0.6654, 0.3357, 0.9988], ["Ga", 0.8339, 0.6651, 0.0026], ["Ga", 0.8351, 0.1685, 0.0004], ["N", 0.1645, 0.6647, 0.0116], ["N", 0.3342, 0.0018, 0.0138], ["N", 0.163, 0.1644, 0.0113], ["N", 0.3298, 0.4973, 0.0124], ["N", 0.4961, 0.8315, 0.0118], ["N", 0.4996, 0.3331, 0.0125], ["N", 0.6615, 0.6628, 0.0119], ["N", 0.8329, 0.9987, 0.0126], ["N", 0.668, 0.1689, 0.0115], ["N", 0.8298, 0.4966, 0.0136], ["N", 0.0003, 0.832, 0.0135], ["N", 0.0008, 0.335, 0.0123], ["Ga", 0.1661, 0.666, 0.0497], ["Ga", 0.3332, 0.0007, 0.0508], ["Ga", 0.1667, 0.1671, 0.0497], ["Ga", 0.3325, 0.4993, 0.0499], ["Ga", 0.4971, 0.8328, 0.0506], ["Ga", 0.5004, 0.3333, 0.05], ["Ga", 0.6653, 0.664, 0.0508], ["Ga", 0.8351, 0.0015, 0.051], ["Ga", 0.667, 0.1679, 0.0498], ["Ga", 0.8329, 0.4984, 0.0507], ["Ga", 0.0009, 0.8337, 0.0508], ["Ga", 0.0012, 0.3346, 0.05], ["N", 0.0, 0.5, 0.0628], ["N", 0.1667, 0.8333, 0.0628], ["N", 0.0, 0.0, 0.0628], ["N", 0.1667, 0.3333, 0.0628], ["N", 0.3333, 0.6667, 0.0628], ["N", 0.3333, 0.1667, 0.0628], ["N", 0.5, 0.5, 0.0628], ["N", 0.6667, 0.8333, 0.0628], ["N", 0.5, 0.0, 0.0628], ["N", 0.6667, 0.3333, 0.0628], ["N", 0.8333, 0.6667, 0.0628], ["N", 0.8333, 0.1667, 0.0628], ["Ga", 0.0, 0.5, 0.1007], ["Ga", 0.1667, 0.8333, 0.1007], ["Ga", 0.0, 0.0, 0.1007], ["Ga", 0.1667, 0.3333, 0.1007], ["Ga", 0.3333, 0.6667, 0.1007], ["Ga", 0.3333, 0.1667, 0.1007], ["Ga", 0.5, 0.5, 0.1007], ["Ga", 0.6667, 0.8333, 0.1007], ["Ga", 0.5, 0.0, 0.1007], ["Ga", 0.6667, 0.3333, 0.1007], ["Ga", 0.8333, 0.6667, 0.1007], ["Ga", 0.8333, 0.1667, 0.1007], ["N", 0.1667, 0.6667, 0.1131], ["N", 0.3333, 1.0, 0.1131], ["N", 0.1667, 0.1667, 0.1131], ["N", 0.3333, 0.5, 0.1131], ["N", 0.5, 0.8333, 0.1131], ["N", 0.5, 0.3333, 0.1131], ["N", 0.6667, 0.6667, 0.1131], ["N", 0.8333, 1.0, 0.1131], ["N", 0.6667, 0.1667, 0.1131], ["N", 0.8333, 0.5, 0.1131], ["N", 0.0, 0.8333, 0.1131], ["N", 1.0, 0.3333, 0.1131], ["Ga", 0.1667, 0.6667, 0.151], ["Ga", 0.3333, 1.0, 0.151], ["Ga", 0.1667, 0.1667, 0.151], ["Ga", 0.3333, 0.5, 0.151], ["Ga", 0.5, 0.8333, 0.151], ["Ga", 0.5, 0.3333, 0.151], ["Ga", 0.6667, 0.6667, 0.151], ["Ga", 0.8333, 1.0, 0.151], ["Ga", 0.6667, 0.1667, 0.151], ["Ga", 0.8333, 0.5, 0.151], ["Ga", 0.0, 0.8333, 0.151], ["Ga", 1.0, 0.3333, 0.151], ["N", 0.0, 0.5, 0.1635], ["N", 0.1667, 0.8333, 0.1635], ["N", 0.0, 0.0, 0.1635], ["N", 0.1667, 0.3333, 0.1635], ["N", 0.3333, 0.6667, 0.1635], ["N", 0.3333, 0.1667, 0.1635], ["N", 0.5, 0.5, 0.1635], ["N", 0.6667, 0.8333, 0.1635], ["N", 0.5, 0.0, 0.1635], ["N", 0.6667, 0.3333, 0.1635], ["N", 0.8333, 0.6667, 0.1635], ["N", 0.8333, 0.1667, 0.1635], ["Ga", 0.0, 0.5, 0.2014], ["Ga", 0.1667, 0.8333, 0.2014], ["Ga", 0.0, 0.0, 0.2014], ["Ga", 0.1667, 0.3333, 0.2014], ["Ga", 0.3333, 0.6667, 0.2014], ["Ga", 0.3333, 0.1667, 0.2014], ["Ga", 0.5, 0.5, 0.2014], ["Ga", 0.6667, 0.8333, 0.2014], ["Ga", 0.5, 0.0, 0.2014], ["Ga", 0.6667, 0.3333, 0.2014], ["Ga", 0.8333, 0.6667, 0.2014], ["Ga", 0.8333, 0.1667, 0.2014], ["N", 0.1667, 0.6667, 0.2138], ["N", 0.3333, 1.0, 0.2138], ["N", 0.1667, 0.1667, 0.2138], ["N", 0.3333, 0.5, 0.2138], ["N", 0.5, 0.8333, 0.2138], ["N", 0.5, 0.3333, 0.2138], ["N", 0.6667, 0.6667, 0.2138], ["N", 0.8333, 1.0, 0.2138], ["N", 0.6667, 0.1667, 0.2138], ["N", 0.8333, 0.5, 0.2138], ["N", 0.0, 0.8333, 0.2138], ["N", 1.0, 0.3333, 0.2138], ["H", 0.3333, 1.0, 0.2336], ["H", 0.1667, 0.1667, 0.2336], ["H", 0.3333, 0.5, 0.2336], ["H", 0.5, 0.8333, 0.2336], ["H", 0.6667, 0.6667, 0.2336], ["H", 0.6667, 0.1667, 0.2336], ["H", 0.8333, 0.5, 0.2336], ["H", 0.0, 0.8333, 0.2336], ["H", 1.0, 0.3333, 0.2336], ["O", 0.3585, 0.9006, 0.6295], ["O", 0.8011, 0.7118, 0.819], ["Nb", 0.0167, 0.3631, 0.6416], ["O", 0.3546, 0.3574, 0.9196], ["Zr", 0.3209, 0.5142, 0.9364], ["O", 0.6991, 0.9305, 0.6209], ["O", 0.8405, 0.3724, 0.8227], ["Nb", 0.675, 0.7362, 0.839], ["O", 0.0705, 0.3973, 0.6769], ["O", 0.2053, 0.5023, 0.807], ["O", 0.8765, 0.7149, 0.9219], ["O", 0.3358, 0.6432, 0.5784], ["O", 0.1555, 0.332, 0.9625], ["O", 0.1929, 0.9172, 0.8226], ["Nb", 0.5443, 0.6734, 0.7424], ["O", 0.5212, 0.0657, 0.8193], ["O", 0.1852, 0.9987, 0.6198], ["O", 0.9895, 0.9963, 0.5802], ["O", 0.6645, 0.3638, 0.9627], ["Nb", 0.5765, 0.7317, 0.678], ["Nb", 0.8655, 0.0353, 0.6048], ["O", 0.8234, 0.1463, 0.914], ["O", 0.4799, 0.5841, 0.8318], ["O", 0.9224, 0.5056, 0.9134], ["Nb", 0.6626, 0.723, 0.6137], ["O", 0.9964, 0.4111, 0.8651], ["Nb", 0.4729, 0.3254, 0.9388], ["O", 0.1961, 0.8691, 0.9664], ["O", 0.8808, 0.401, 0.6328], ["Nb", 0.3618, 0.0267, 0.603], ["O", 0.6513, 0.4829, 0.922], ["O", 0.8045, 0.8818, 0.908], ["O", 0.8011, 0.1155, 0.815], ["O", 0.3776, 0.0177, 0.6809], ["Nb", 0.3404, 0.9151, 0.8315], ["O", 0.16, 0.9563, 0.9224], ["Nb", 0.763, 0.0161, 0.8872], ["O", 0.5416, 0.8776, 0.6718], ["O", 0.5798, 0.9192, 0.7653], ["Nb", 0.0735, 0.5259, 0.8936], ["O", 0.9728, 0.4826, 0.579], ["O", 0.9692, 0.1838, 0.6296], ["O", 0.4023, 0.5656, 0.6809], ["Nb", 0.3785, 0.6527, 0.8145], ["O", 0.3262, 0.6381, 0.9635], ["Nb", 0.9884, 0.9185, 0.9306], ["O", 0.149, 0.7073, 0.8825], ["O", 0.4018, 0.7279, 0.728], ["Zr", 0.8562, 0.5173, 0.6017], ["O", 0.5349, 0.6528, 0.9235], ["O", 0.6536, 0.7583, 0.7116], ["O", 0.3686, 0.376, 0.6208], ["Nb", 0.3626, 0.8069, 0.8879], ["O", 0.6711, 0.3791, 0.5797], ["O", 0.9873, 0.3702, 0.7739], ["O", 0.8773, 0.8623, 0.6195], ["O", 0.3694, 0.1899, 0.5795], ["O", 0.4867, 0.0081, 0.9654], ["O", 0.3662, 0.9535, 0.868], ["Nb", 0.0311, 0.8512, 0.6037], ["O", 0.4572, 0.4617, 0.964], ["O", 0.4546, 0.1648, 0.9228], ["Nb", 0.8327, 0.6897, 0.7825], ["O", 0.6995, 0.7189, 0.766], ["O", 0.0994, 0.4074, 0.9208], ["O", 0.9507, 0.4859, 0.9646], ["O", 0.4744, 0.0029, 0.5793], ["O", 0.4908, 0.1981, 0.6208], ["Nb", 0.3439, 0.9952, 0.9446], ["O", 0.1759, 0.6654, 0.7621], ["Nb", 0.621, 0.0056, 0.7986], ["O", 0.1881, 0.8845, 0.5786], ["O", 0.1786, 0.4899, 0.6255], ["O", 0.8656, 0.1622, 0.9658], ["O", 0.8335, 0.654, 0.9677], ["O", 0.8886, 0.6898, 0.5783], ["O", 0.6575, 0.6367, 0.8723], ["O", 0.3952, 0.6235, 0.7747], ["Nb", 0.501, 0.3548, 0.6031], ["O", 0.6037, 0.8301, 0.8151], ["Nb", 0.3755, 0.831, 0.7563], ["O", 0.6832, 0.7916, 0.5796], ["Nb", 0.3677, 0.8773, 0.6655], ["O", 0.3501, 0.1684, 0.9647], ["O", 0.4778, 0.5016, 0.7354], ["Nb", 0.6865, 0.6677, 0.9076], ["O", 0.5645, 0.8829, 0.8873], ["O", 0.1799, 0.3517, 0.5792], ["O", 0.3806, 0.83, 0.7979], ["O", 0.9997, 0.695, 0.6219], ["Nb", 0.1812, 0.5063, 0.7669], ["Nb", 0.8232, 0.3528, 0.7875], ["O", 0.2299, 0.707, 0.6827], ["O", 0.3376, 0.7347, 0.8441], ["Nb", 0.8291, 0.5232, 0.9449], ["Zr", 0.2314, 0.5443, 0.6969], ["O", 0.7044, 0.1423, 0.8661], ["O", 0.6776, 0.1841, 0.7778], ["O", 0.1858, 0.4513, 0.7337], ["O", 0.6662, 0.5413, 0.6152], ["O", 0.3553, 0.9648, 0.7457], ["O", 0.0383, 0.1125, 0.9229], ["O", 0.9322, 0.1427, 0.866], ["O", 0.8262, 0.1275, 0.5792], ["O", 0.97, 0.948, 0.9651], ["Nb", 0.9901, 0.2315, 0.9384], ["Nb", 0.8592, 0.2342, 0.8468], ["O", 0.6922, 0.7246, 0.6551], ["O", 0.7682, 0.8967, 0.8569], ["O", 0.8064, 0.505, 0.7761], ["O", 0.3577, 0.8703, 0.9204], ["O", 0.29, 0.609, 0.9004], ["Nb", 0.312, 0.4968, 0.5991], ["O", 0.4802, 0.6542, 0.6218], ["O", 0.4691, 0.4825, 0.5777], ["O", 0.9937, 0.814, 0.7726]]}, "definitions": "The barrier for holes is the channel's valence edge less the insulator's, and that for electrons is the insulator's conduction edge less the channel's. By our own rule, the glass's valence edge passes over one filled level for every 20 anions, which in oxides usually puts it 0.2 to 0.7 eV under the highest, and with nitrogen can put it further. Its conduction edge passes over up to as many empty levels that are spread over fewer than ten atoms.", "run_times": ["r²SCAN and HSE06 on the channel's crystal (4 atoms): 11 s on 16 vCPUs (Intel Xeon).", "melt, quench and vibrations of the glass with PET-MAD, 6 runs (100 atoms): 1,898 to 2,114 s each on 4 vCPUs (AMD EPYC).", "r²SCAN relaxation of the glass in the DFT code, 6 runs (100 atoms): 199 to 458 s each on 16 vCPUs (AMD EPYC).", "levels of the glass in the DFT code, once with HSE06 and twice with dielectric-dependent PBE0, 6 runs (100 atoms): 321 to 491 s each on 16 vCPUs (AMD EPYC, Intel Xeon).", "melt and quench of the insulator on the channel with PET-MAD, 10 runs (284 atoms): 733 to 1,708 s each on 16 vCPUs (AMD EPYC, Intel Xeon).", "r²SCAN relaxation of the stack in the DFT code, 10 runs (374 atoms): 460 to 1,990 s each on 16 vCPUs (Intel Xeon)."]}